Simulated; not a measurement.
{"material": "monolayer HfSe₂ on Sn(100)", "family": "contacts to monolayer semiconductors", "design": {"channel": "HfSe2", "contact": "Sn", "face": null}, "system": "monolayer HfSe₂ on Sn(100)", "channel": "HfSe₂", "contact": "Sn", "contact_structure": "white tin", "contact_face": "(100)", "method": "One unstrained sheet on a slab of the contact, relaxed in r²SCAN+rVV10 by our DFT code, with 0.1 eV of Gaussian smearing, from a structure that the learned potential PET-MAD had chosen and relaxed. The free sheet's HSE06 band edges, with spin–orbit shifts from r²SCAN in VASP, are placed by the electrostatic potential at the sheet's innermost atoms. The values are the cells' weighted mean.", "check_against_measurements": {"summary": "Against published spectra of 18 monolayers on clean conductors (such as those of Bruix et al.), hole barriers were 0.20 eV off (root mean square, and 0.64 at worst), and the change from one channel to another 0.13 eV off, while three monolayer transistors' electron barriers (Xing et al. and Liu et al.) were 0.16 to 0.63 eV under the calculated ones. The change from one contact to another is much less sure: in those spectra it was 0.23 eV off, no better than predicting no change (0.20), and in devices, mostly of thicker flakes that were calculated as one sheet, it was 0.34 eV off against 0.42, a gain that rests on one laboratory's series, with only 5 of 14 large calculated changes measured at half their size or more. One more measured contact gave no result, as its relaxation didn't settle. A later comparison, with one spectrum each of MoSSe, WSSe, PtTe₂, phosphorene, arsenene and PbI₂ (such as that of Sakano et al.), was worse: their hole barriers were 0.38 eV off (0.73 for phosphorene), and a change of channel 0.41 eV, against 0.73 for predicting none. Beyond those, only the dichalcogenides of Mo and W, PtSe₂, InSe and GaSe were compared. The other properties, the metallic compounds and most of the other contacts weren't.", "properties": {"electron barrier": {"bar": "missed, with an error of 0.23 eV in a change of contact in spectra, against 0.20 for predicting no change, though it met the bar in devices and, over all the spectra, for a change of channel", "least_change_taken_as_resolved": "0.45 eV"}, "hole barrier": {"bar": "missed, with an error of 0.23 eV in a change of contact in spectra, against 0.20 for predicting no change, though it met the bar in devices and, over all the spectra, for a change of channel", "least_change_taken_as_resolved": "0.45 eV"}}, "failed": {"a barrier's change between two contacts, against spectra": "an error in a change of 0.23 eV, against a bar of 0.40 and 0.20 for predicting no change, though it beat that against devices"}}, "limits": "This is an ideal, clean and static contact to an undoped sheet, unlike a metal that is evaporated straight onto one. The free sheet's edges are moved rigidly, which leaves out the contact's screening of the gap and the mixing of their states. Barriers read from transistors can be far lower. Only pure Fe, Co and Ni have spin, and no charge density wave is looked for, though a contact's free top layer can relax into one. The sheet can shift one thin slab's work function by up to about 0.3 eV.", "definitions": "The electron barrier is the sheet's conduction edge less the Fermi level, and the hole barrier the Fermi level less its valence edge. The spacing is between the two facing planes of atoms. The work of separation parts the two without letting either relax.", "free_sheet": {"structure": "1T", "lattice_A": [3.754, 3.754], "ionisation_energy_eV": 5.908, "electron_affinity_eV": 4.772}, "values": {"electron_barrier_eV": 0.231, "hole_barrier_eV": 0.905, "work_function_of_slab_underside_eV": 4.221, "vacuum_level_change_on_adding_sheet_eV": 0.731, "rigid_work_of_separation_J_per_m2": 0.391, "spacing_between_outer_planes_A": 3.281}, "cells": [{"contact_thickness": "4 planes", "contact_strains": [0.0269, -0.0377], "area_A2": 36.62, "weight": 0.5, "values": {"electron_barrier_eV": 0.231, "hole_barrier_eV": 0.905, "work_function_of_slab_underside_eV": 4.192, "vacuum_level_change_on_adding_sheet_eV": 0.748, "rigid_work_of_separation_J_per_m2": 0.408, "spacing_between_outer_planes_A": 3.253}, "largest_force_eV_per_A": 0.038, "structure_from_learned_potential": {"cell_A": [[-0.0, 6.503, 0.0], [-5.632, -3.251, 0.0], [0.0, 0.0, 29.115]], "symbols": ["Hf", "Se", "Se", "Hf", "Se", "Se", "Hf", "Se", "Se", "Sn", "Sn", "Sn", "Sn", "Sn", "Sn", "Sn", "Sn", "Sn", "Sn", "Sn", "Sn", "Sn", "Sn", "Sn", "Sn"], "positions_A": [[-6.417, 2.726, 20.576], [-6.415, 4.902, 22.112], [-4.543, 3.81, 18.986], [-2.661, 2.729, 20.562], [-2.664, 4.895, 22.115], [-0.779, 3.819, 18.992], [-4.539, 5.979, 20.564], [-4.532, 8.148, 22.112], [-2.654, 7.061, 18.994], [-2.63, -1.515, 15.744], [0.147, 0.1, 15.747], [-2.259, 1.976, 15.72], [-5.052, 0.326, 15.721], [-0.001, 3.251, 12.808], [-2.817, 1.625, 12.808], [-4.929, -2.846, 12.807], [-2.113, -1.22, 12.807], [-2.818, 4.875, 9.895], [-0.002, 6.501, 9.895], [-2.114, 2.031, 9.894], [-4.93, 0.405, 9.894], [-0.004, 3.249, 7.001], [-2.819, 1.623, 7.001], [-4.932, 3.656, 7.0], [-2.116, 5.281, 7.0]]}, "structure_after_dft": {"cell_A": [[-0.0, 6.503, 0.0], [-5.632, -3.251, 0.0], [0.0, 0.0, 29.115]], "symbols": ["Hf", "Se", "Se", "Hf", "Se", "Se", "Hf", "Se", "Se", "Sn", "Sn", "Sn", "Sn", "Sn", "Sn", "Sn", "Sn", "Sn", "Sn", "Sn", "Sn", "Sn", "Sn", "Sn", "Sn"], "positions_A": [[-6.419, 2.727, 20.554], [-6.415, 4.898, 22.096], [-4.541, 3.812, 18.968], [-2.66, 2.727, 20.545], [-2.662, 4.894, 22.098], [-0.782, 3.816, 18.97], [-4.538, 5.981, 20.548], [-4.535, 8.148, 22.096], [-2.658, 7.061, 18.97], [-2.59, -1.498, 15.724], [0.18, 0.117, 15.729], [-2.282, 1.969, 15.704], [-5.063, 0.305, 15.707], [-0.001, 3.251, 12.8], [-2.817, 1.625, 12.8], [-4.929, -2.846, 12.8], [-2.113, -1.22, 12.8], [-2.818, 4.875, 9.904], [-0.002, 6.501, 9.904], [-2.114, 2.031, 9.903], [-4.93, 0.405, 9.903], [-0.004, 3.249, 7.048], [-2.819, 1.623, 7.048], [-4.932, 3.656, 7.048], [-2.116, 5.281, 7.048]]}}, {"contact_thickness": "5 planes", "contact_strains": [0.0269, -0.0377], "area_A2": 36.62, "weight": 0.5, "values": {"electron_barrier_eV": 0.232, "hole_barrier_eV": 0.905, "work_function_of_slab_underside_eV": 4.251, "vacuum_level_change_on_adding_sheet_eV": 0.713, "rigid_work_of_separation_J_per_m2": 0.374, "spacing_between_outer_planes_A": 3.308}, "largest_force_eV_per_A": 0.02, "structure_from_learned_potential": {"cell_A": [[-0.0, 6.503, 0.0], [-5.632, -3.251, 0.0], [0.0, 0.0, 32.055]], "symbols": ["Hf", "Se", "Se", "Hf", "Se", "Se", "Hf", "Se", "Se", "Sn", "Sn", "Sn", "Sn", "Sn", "Sn", "Sn", "Sn", "Sn", "Sn", "Sn", "Sn", "Sn", "Sn", "Sn", "Sn", "Sn", "Sn", "Sn", "Sn"], "positions_A": [[-10.059, 2.854, 23.508], [-10.057, 5.024, 25.053], [-8.178, 3.94, 21.933], [-6.305, 2.854, 23.51], [-6.303, 5.026, 25.053], [-4.428, 3.938, 21.929], [-8.183, 6.107, 23.508], [-8.181, 8.276, 25.055], [-6.302, 7.192, 21.934], [-2.631, -1.514, 18.67], [0.148, 0.095, 18.66], [-2.268, 1.971, 18.657], [-5.063, 0.314, 18.657], [-0.001, 3.251, 15.736], [-2.817, 1.625, 15.736], [-4.929, -2.846, 15.735], [-2.113, -1.22, 15.735], [-2.818, 4.875, 12.824], [-0.002, 6.501, 12.824], [-2.114, 2.031, 12.823], [-4.93, 0.405, 12.823], [-0.004, 3.249, 9.893], [-2.819, 1.623, 9.893], [-4.932, 3.656, 9.893], [-2.116, 5.281, 9.893], [-2.821, 4.874, 7.001], [-0.005, 6.499, 7.001], [-2.117, 2.029, 7.0], [-4.933, 0.403, 7.0]]}, "structure_after_dft": {"cell_A": [[-0.0, 6.503, 0.0], [-5.632, -3.251, 0.0], [0.0, 0.0, 32.055]], "symbols": ["Hf", "Se", "Se", "Hf", "Se", "Se", "Hf", "Se", "Se", "Sn", "Sn", "Sn", "Sn", "Sn", "Sn", "Sn", "Sn", "Sn", "Sn", "Sn", "Sn", "Sn", "Sn", "Sn", "Sn", "Sn", "Sn", "Sn", "Sn"], "positions_A": [[-10.058, 2.854, 23.506], [-10.055, 5.023, 25.058], [-8.179, 3.937, 21.931], [-6.306, 2.853, 23.51], [-6.302, 5.025, 25.058], [-4.426, 3.939, 21.931], [-8.182, 6.107, 23.505], [-8.181, 8.274, 25.06], [-6.304, 7.193, 21.931], [-2.503, -1.443, 18.641], [0.243, 0.151, 18.628], [-2.363, 1.954, 18.611], [-5.122, 0.24, 18.612], [-0.001, 3.251, 15.677], [-2.817, 1.625, 15.677], [-4.929, -2.846, 15.677], [-2.113, -1.22, 15.677], [-2.818, 4.875, 12.81], [-0.002, 6.501, 12.81], [-2.114, 2.031, 12.81], [-4.93, 0.405, 12.81], [-0.004, 3.249, 9.926], [-2.819, 1.623, 9.926], [-4.932, 3.656, 9.925], [-2.116, 5.281, 9.925], [-2.821, 4.874, 7.066], [-0.005, 6.499, 7.066], [-2.117, 2.029, 7.065], [-4.933, 0.403, 7.065]]}}], "notes_on_the_results": {"notes": ["in the slab's own method the sheet's conduction edge lies at +0.06 eV from the Fermi level, so with 0.1 eV of smearing electrons enter that band and hold the Fermi level there; the electron barrier uses HSE06's edge with its spin–orbit shift, which lies at +0.17 eV from that one"]}, "run_times": ["starting structure from the learned potential PET-MAD, 2 runs (25 to 29 atoms): 24 to 29 s each on 16 vCPUs (AMD EPYC, Intel Xeon).", "r²SCAN+rVV10 relaxation in our DFT code, 2 runs (25 to 29 atoms): 87 to 99 s each on 16 vCPUs (AMD EPYC, Intel Xeon).", "r²SCAN+rVV10 single point in our DFT code, 2 runs (25 to 29 atoms): 77 to 103 s each on 16 vCPUs (AMD EPYC).", "r²SCAN+rVV10 single points on the whole and its two parts in our DFT code, 2 runs (25 to 29 atoms): 109 to 139 s each on 16 vCPUs (AMD EPYC, Intel Xeon)."]}